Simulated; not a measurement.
{"material": "amorphous SiO₂/largely crystalline HfO₂ with an oxide layer of 50% Ce and 50% Po", "family": "dipole layers between amorphous silica and largely crystalline hafnia", "design": {"dopant": "Ce", "codopant": "Po", "share": 50}, "added_cations_1e14_per_cm2": {"Ce": 3.63, "Po": 3.63}, "method": "Learned potentials made this structure. NEP89 quenched the two films, and PET-MAD relaxed them, and then, with every mass set to 25 u, melted the middle of the stack at 5000 K, held it at 3200 K for 4.5 ps, cooled it to 1400 K in 9 ps and then to 100 K, and relaxed it. r²SCAN at 500 eV (PAW, Γ point, dipole correction) then relaxed it for up to 12 steps, towards 0.12 eV/Å. Atoms tagged 0 stayed where the potentials put them, and those tagged 2 moved as one body. The undoped stacks' and crystalline oxides' values were calculated beforehand in the DFT code, with the same PAW files. A threshold shift is the vacuum step of a blank, which is the same stack with a layer of HfO₂, less this stack's.", "check_against_measurements": "This method missed its check: for six elements, differences between mean shifts were 0.32 V off, where 0.25 was allowed and predicting no change gives 0.44. That supports a large change's direction, and not its size. The other quantities are unchecked. No measured shift was compared for Ce. No measured shift was compared for Po.", "limits": "There is no silicon channel, gate metal or fixed charge, and the layer was put at the interface by hand. The potentials have no explicit long-range electrostatics. PET-MAD's energies favour large dipoles more than r²SCAN's do, so it probably exaggerates differences between layers. The slab's free faces can set its gap. The melt's height is fixed by an assumed volume for each oxide, which the added thickness mostly repeats.", "note": "This is one small glass. Its step scatters from glass to glass by 0.6 to 1.2 V, depending on the layer, so only the mean of many is a prediction. A state's shares are as the DFT code divides it among the atoms, and another division would give other shares.", "zero_of_the_shifts": "The blank only adds HfO₂ to HfO₂, which should shift nothing, yet its vacuum step lies 0.26 ± 0.05 V from that of the stack with no layer, for an unknown cause. So the zero of these shifts is unsure by about that much, and those from the blank were mostly more negative than the measured ones.", "threshold_shift_of_all_cells_V": {"mean": -0.741, "standard_error": 0.06, "cells": 122, "mean_from_the_stack_with_no_layer": -0.474}, "r2SCAN": {"vacuum_step_hafnia_less_silica_eV": -1.973, "slab_gap_eV": 1.764, "highest_filled_state_shares": {"Si": 0.01, "O": 0.88, "Hf": 0.0, "Ce": 0.04, "Po": 0.07}, "lowest_empty_state_shares": {"Si": 0.0, "O": 0.04, "Hf": 0.0, "Ce": 0.95, "Po": 0.0}, "threshold_shift_V": 0.367, "largest_force_left_eV_per_angstrom": 1.537, "dopants": {"Ce": {"effective_coordination_number": 5.2, "oxygen_bond_angstrom": 2.251, "share_of_its_oxygens_on_Si": 0.45, "share_of_its_oxygens_on_Hf": 0.4}, "Po": {"effective_coordination_number": 3.96, "oxygen_bond_angstrom": 2.124, "share_of_its_oxygens_on_Si": 0.44, "share_of_its_oxygens_on_Hf": 0.44}}, "Si_O_Si_bridges": 37, "oxygens_on_one_Si": 23, "O_O_bonds": 0}, "structure_from_the_learned_potentials": {"cell_angstrom": [10.5, 10.5, 30.0], "elements": "Si Si O O Si O O Si O Si Si Si O O O O Si Si O O O O Si O O O O O Si O Si O O O O O Si O Si O Si O O O O O O O O O Si O Si Si Si Si O Si O O O O O Si Si O O O O O O Si O Hf O Hf O O O O O O O O O Hf O Hf Hf O O O O O O Hf Hf O Hf Hf O O O O O O Hf Hf O Hf Hf Hf O O Hf O Hf O O Hf O Hf O O Hf Hf O Hf O O O O O O Hf O O O O Hf O Hf O O Ce O O O Ce O O Ce Po O O O Po O Po O O O Po Ce O O O O", "tags": "011000010001101000101101010110100101011010111000000101110001111011010101222121111121211212211212111121122221112122212222222212112221112211221111111111111111111111111111", "positions_angstrom": [[4.136, 7.156, 6.566], [7.473, 0.357, 11.699], [7.551, 0.663, 13.301], [8.192, 3.64, 8.884], [0.783, 10.255, 6.218], [3.46, 0.611, 9.25], [5.888, 6.121, 8.784], [6.873, 7.453, 12.985], [10.328, 5.417, 8.162], [1.398, 2.364, 6.711], [1.23, 7.497, 6.137], [9.876, 2.576, 14.919], [6.089, 8.05, 17.508], [1.045, 3.868, 6.287], [4.247, 6.554, 10.437], [9.166, 0.664, 9.083], [3.33, 0.616, 7.642], [4.938, 7.411, 9.181], [7.425, 8.188, 14.307], [4.761, 0.127, 7.103], [3.559, 8.159, 16.792], [1.619, 6.876, 17.998], [5.347, 4.935, 7.762], [3.162, 9.458, 11.252], [4.253, 4.158, 8.671], [5.993, 10.258, 11.408], [7.31, 9.97, 7.319], [1.17, 6.48, 10.205], [9.015, 8.206, 11.041], [4.71, 5.647, 6.446], [8.398, 3.089, 10.424], [0.608, 2.029, 8.092], [0.932, 1.259, 5.582], [7.667, 7.471, 11.575], [3.703, 7.352, 8.124], [4.958, 1.29, 14.848], [5.804, 9.42, 7.387], [2.857, 4.308, 10.952], [0.828, 7.195, 19.471], [8.168, 1.87, 6.937], [0.006, 1.462, 9.477], [9.794, 10.191, 6.814], [0.65, 3.051, 15.838], [3.055, 1.44, 11.796], [8.654, 9.788, 11.245], [0.265, 6.257, 5.693], [1.03, 7.616, 7.766], [5.348, 8.243, 6.319], [2.071, 10.156, 7.236], [5.714, 8.797, 8.891], [7.937, 3.423, 7.31], [10.027, 2.7, 10.455], [8.584, 0.428, 7.561], [2.675, 0.405, 10.634], [4.204, 4.86, 10.282], [0.857, 6.552, 11.812], [6.418, 3.913, 7.134], [10.377, 4.962, 6.6], [2.784, 7.264, 5.709], [6.713, 5.833, 13.289], [10.206, 7.705, 12.023], [0.512, 5.085, 12.363], [10.072, 2.559, 18.571], [0.256, 6.779, 8.931], [6.604, 4.387, 12.417], [8.952, 8.681, 18.393], [2.973, 2.084, 7.013], [9.476, 7.686, 9.537], [0.846, 8.879, 5.366], [10.248, 5.886, 19.171], [8.918, 4.305, 6.356], [4.714, 8.956, 17.527], [3.64, 0.368, 24.569], [10.26, 7.366, 23.106], [6.126, 2.117, 22.806], [3.454, 5.45, 20.546], [6.124, 5.616, 22.813], [0.966, 8.881, 19.519], [2.141, 7.021, 20.523], [7.904, 6.168, 16.175], [9.97, 8.701, 15.951], [8.521, 3.429, 15.23], [0.875, 9.114, 22.814], [6.876, 9.422, 19.859], [0.872, 5.617, 22.819], [8.707, 5.586, 20.511], [4.89, 3.933, 20.946], [2.347, 2.117, 24.198], [2.763, 9.183, 20.523], [8.889, 3.865, 24.574], [8.849, 2.122, 22.61], [7.632, 7.309, 20.874], [7.103, 5.682, 19.07], [3.602, 2.124, 22.614], [7.609, 3.819, 20.536], [10.26, 3.866, 23.103], [9.007, 2.328, 20.385], [2.083, 7.188, 12.631], [6.139, 3.79, 19.098], [5.777, 0.501, 19.234], [6.125, 9.115, 22.811], [6.369, 3.517, 13.76], [10.03, 3.92, 21.043], [3.601, 9.114, 22.617], [3.638, 3.866, 24.572], [8.847, 5.615, 22.618], [2.346, 5.615, 24.203], [8.835, 8.977, 20.4], [2.304, 3.857, 20.406], [8.004, 8.141, 16.269], [2.346, 9.115, 24.201], [6.111, 7.401, 19.565], [8.889, 0.369, 24.564], [8.887, 7.366, 24.576], [7.595, 9.115, 24.199], [4.787, 7.17, 21.025], [10.263, 0.367, 23.097], [6.447, 3.865, 24.624], [3.597, 5.615, 22.616], [7.597, 2.117, 24.194], [3.637, 7.365, 24.571], [5.013, 0.367, 23.1], [6.45, 0.368, 24.624], [1.197, 3.865, 24.63], [3.345, 2.189, 20.545], [7.595, 5.615, 24.201], [3.551, 8.443, 14.266], [6.729, 4.748, 15.516], [1.2, 0.367, 24.624], [1.197, 7.368, 24.634], [6.447, 7.367, 24.626], [4.276, 8.939, 19.155], [9.562, 0.372, 20.751], [4.799, 0.505, 20.98], [5.009, 3.866, 23.099], [8.849, 9.112, 22.616], [1.347, 10.324, 16.985], [10.116, 7.384, 20.946], [0.875, 2.118, 22.811], [5.01, 7.364, 23.1], [7.275, 1.804, 19.223], [3.245, 6.016, 17.08], [2.242, 6.399, 15.286], [2.219, 0.548, 20.428], [1.537, 3.18, 12.235], [7.661, 10.214, 16.565], [7.986, 4.175, 11.554], [2.281, 4.252, 17.541], [7.079, 1.333, 15.239], [2.348, 0.229, 14.511], [4.622, 2.276, 18.984], [9.869, 0.018, 17.457], [3.652, 6.47, 13.754], [5.339, 7.947, 12.674], [1.069, 0.586, 10.316], [5.034, 0.017, 17.36], [4.444, 9.936, 12.815], [4.833, 5.622, 15.714], [3.074, 1.857, 15.47], [4.483, 5.686, 18.774], [2.827, 3.22, 14.009], [6.402, 3.575, 17.078], [0.261, 4.252, 17.521], [1.638, 8.775, 15.536], [10.388, 2.448, 13.41], [9.459, 1.127, 15.548], [7.588, 1.748, 10.842], [5.432, 4.394, 11.29]]}, "structure_after_r2SCAN": {"cell_angstrom": [10.5, 10.5, 30.0], "elements": "Si Si O O Si O O Si O Si Si Si O O O O Si Si O O O O Si O O O O O Si O Si O O O O O Si O Si O Si O O O O O O O O O Si O Si Si Si Si O Si O O O O O Si Si O O O O O O Si O Hf O Hf O O O O O O O O O Hf O Hf Hf O O O O O O Hf Hf O Hf Hf O O O O O O Hf Hf O Hf Hf Hf O O Hf O Hf O O Hf O Hf O O Hf Hf O Hf O O O O O O Hf O O O O Hf O Hf O O Ce O O O Ce O O Ce Po O O O Po O Po O O O Po Ce O O O O", "tags": "011000010001101000101101010110100101011010111000000101110001111011010101222121111121211212211212111121122221112122212222222212112221112211221111111111111111111111111111", "positions_angstrom": [[4.136, 7.156, 6.566], [7.486, 0.368, 11.729], [7.562, 0.633, 13.328], [8.192, 3.64, 8.884], [0.783, 10.255, 6.218], [3.46, 0.611, 9.25], [5.888, 6.121, 8.784], [6.849, 7.378, 12.831], [10.328, 5.417, 8.162], [1.398, 2.364, 6.711], [1.23, 7.497, 6.137], [9.788, 2.312, 14.872], [5.746, 7.638, 17.134], [1.045, 3.868, 6.287], [4.211, 6.532, 10.414], [9.166, 0.664, 9.083], [3.33, 0.616, 7.642], [4.938, 7.411, 9.181], [7.352, 8.113, 14.159], [4.761, 0.127, 7.103], [3.052, 7.687, 16.666], [1.666, 5.748, 18.19], [5.347, 4.935, 7.762], [3.206, 9.445, 11.197], [4.253, 4.158, 8.671], [5.996, 10.289, 11.416], [7.31, 9.97, 7.319], [1.144, 6.477, 10.235], [9.016, 8.224, 11.013], [4.71, 5.647, 6.446], [8.446, 3.068, 10.402], [0.608, 2.029, 8.092], [0.932, 1.259, 5.582], [7.671, 7.426, 11.443], [3.703, 7.352, 8.124], [4.906, 1.056, 14.61], [5.804, 9.42, 7.387], [2.887, 4.324, 11.027], [0.512, 6.67, 19.292], [8.168, 1.87, 6.937], [0.024, 1.424, 9.464], [9.794, 10.191, 6.814], [0.552, 2.806, 15.787], [2.937, 1.45, 11.763], [8.643, 9.79, 11.246], [0.265, 6.257, 5.693], [1.03, 7.616, 7.766], [5.348, 8.243, 6.319], [2.071, 10.156, 7.236], [5.714, 8.797, 8.891], [7.937, 3.423, 7.31], [10.072, 2.673, 10.445], [8.584, 0.428, 7.561], [2.648, 0.385, 10.611], [4.191, 4.841, 10.255], [0.871, 6.611, 11.841], [6.418, 3.913, 7.134], [10.377, 4.962, 6.6], [2.784, 7.264, 5.709], [6.678, 5.772, 13.148], [10.186, 7.734, 12.038], [0.61, 5.165, 12.481], [10.068, 1.778, 18.428], [0.256, 6.779, 8.931], [6.636, 4.345, 12.271], [8.717, 8.241, 18.078], [2.973, 2.084, 7.013], [9.503, 7.709, 9.525], [0.846, 8.879, 5.366], [9.836, 5.582, 18.801], [8.918, 4.305, 6.356], [4.336, 8.483, 17.169], [3.312, -0.083, 24.188], [9.932, 6.914, 22.725], [5.798, 1.665, 22.425], [3.089, 5.067, 20.112], [5.796, 5.164, 22.432], [0.805, 8.268, 18.94], [1.77, 6.642, 20.473], [7.802, 5.936, 15.989], [9.935, 8.424, 15.756], [8.42, 3.138, 15.206], [0.547, 8.663, 22.432], [6.526, 8.952, 19.495], [0.545, 5.165, 22.438], [8.36, 5.119, 20.127], [4.491, 3.504, 20.551], [2.019, 1.665, 23.817], [2.503, 8.682, 20.152], [8.561, 3.413, 24.193], [8.522, 1.67, 22.229], [7.254, 6.811, 20.507], [6.808, 5.168, 18.708], [3.275, 1.672, 22.233], [7.299, 3.319, 20.227], [9.932, 3.415, 22.722], [8.712, 1.823, 20.048], [2.067, 7.368, 12.672], [5.872, 3.293, 18.78], [5.466, 0.011, 18.794], [5.797, 8.664, 22.43], [6.363, 3.422, 13.553], [9.737, 3.453, 20.64], [3.273, 8.663, 22.236], [3.31, 3.414, 24.191], [8.519, 5.164, 22.236], [2.018, 5.163, 23.822], [8.379, 8.503, 20.129], [2.002, 3.399, 19.694], [7.907, 7.883, 16.119], [2.018, 8.663, 23.82], [5.763, 6.884, 19.162], [8.561, -0.083, 24.183], [8.559, 6.914, 24.195], [7.267, 8.663, 23.818], [4.422, 6.752, 20.645], [9.935, -0.085, 22.716], [6.12, 3.413, 24.243], [3.27, 5.164, 22.235], [7.269, 1.665, 23.813], [3.31, 6.914, 24.19], [4.685, -0.085, 22.718], [6.122, -0.084, 24.243], [0.87, 3.413, 24.249], [3.066, 1.707, 20.151], [7.267, 5.163, 23.82], [3.788, 8.202, 14.348], [6.704, 4.463, 15.326], [0.872, -0.084, 24.243], [0.869, 6.916, 24.252], [6.119, 6.915, 24.245], [4.019, 8.541, 18.83], [9.246, -0.143, 20.402], [4.534, 0.111, 20.58], [4.681, 3.414, 22.718], [8.521, 8.661, 22.235], [1.404, 10.036, 16.596], [9.807, 7.018, 20.61], [0.547, 1.666, 22.43], [4.682, 6.912, 22.719], [6.973, 1.346, 18.843], [3.201, 5.519, 16.705], [2.169, 6.044, 14.983], [1.925, 0.059, 20.011], [1.516, 3.18, 12.309], [7.474, 9.936, 16.474], [8.061, 4.196, 11.493], [2.628, 3.575, 17.02], [7.031, 1.12, 15.325], [2.332, -0.085, 14.157], [4.336, 1.794, 18.592], [10.004, -0.397, 17.34], [3.668, 6.32, 13.58], [5.324, 7.858, 12.457], [1.047, 0.464, 10.244], [4.598, -0.447, 16.943], [4.477, 9.8, 12.723], [4.769, 5.368, 15.384], [3.086, 1.495, 15.344], [4.318, 5.376, 18.47], [2.818, 3.012, 14.049], [6.14, 3.164, 16.744], [0.678, 3.588, 17.769], [1.532, 8.541, 14.963], [10.35, 2.284, 13.373], [9.4, 0.847, 15.499], [7.62, 1.752, 10.868], [5.486, 4.358, 11.142]]}, "run_times": ["melt and quench of 2 cells with the learned potential PET-MAD, 64 runs (168 atoms): 2,161 to 6,933 s each on 4 vCPUs (AMD EPYC, Intel Xeon).", "r²SCAN relaxation, 127 runs (168 atoms): 713 to 6,654 s each on 16 vCPUs (AMD EPYC, Intel Xeon).", "HSE06 single point, 4 runs (168 atoms): 959 to 1,657 s each on 16 vCPUs (AMD EPYC, Intel Xeon).", "r²SCAN relaxation, with no result as it passed its time limit: 21,604 s on 16 vCPUs (Intel Xeon)."]}